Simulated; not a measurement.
{"formula": "NiF2", "space_group": "P4_2/mnm", "property": "the elastic constants, and the bulk, shear and Young's moduli", "method": {"name": "small strains, starting from the crystal as relaxed in RPBE", "program": "our DFT code", "run_in": "RPBE", "as_run": ["Our DFT code strained the relaxed crystal, in RPBE."], "in_general": "The cell is strained slightly along each independent direction, its atoms are relaxed, and the elastic constants are read from the stresses, in the ground state's own method and magnetic order. The moduli are Hill's means for a dense polycrystal at 0 K. They say how a perfect crystal gives at first, and nothing of when it yields or breaks. Our DFT code, VASP or ABINIT gives the forces and stresses, and our own scripts fit the constants to them. Outside our DFT code they also relax the atoms, and they correct VASP's stress for its cutoff."}, "notes": ["Our DFT code strained the relaxed crystal, in RPBE."], "values": {"bulk_modulus_in_GPa": 90, "shear_modulus_in_GPa": 39, "Young's_modulus_in_GPa": 102}, "structure": {"cell": {"a": 4.809, "c": 3.137}, "sites": [["Ni", "2a", 0, 0, 0], ["F", "4f", 0.3041, 0.3041, 0]], "relaxed_in": "RPBE", "starting_structure": "a measured one from the Crystallography Open Database"}, "notes_on_the_results": {"notes": ["Elastic constants in GPa (atoms relaxed under strains of about 1%, x along a and y in the plane of a and b): C₁₁ = 113, C₁₂ = 75.4, C₁₃ = 67.9, C₃₃ = 175, C₄₄ = 37.3, C₆₆ = 73.8.", "A polycrystal, by Hill's mean: bulk modulus 90.4 GPa, shear modulus 38.7 GPa, Young's modulus 102 GPa, Poisson's ratio 0.31."]}, "run_times": {"this_calculation": ["Our DFT code, RPBE relaxation in a fixed cell for the elastic constants, 2 runs (6 atoms, 250 k-points, spin-polarised, 3 steps): 18 to 21 s each on 16 vCPUs (AMD EPYC).", "Our DFT code, RPBE relaxation in a fixed cell for the elastic constants, 3 runs (6 atoms, 250 k-points, spin-polarised): from 6 s (1 step) to 14 s (5 steps) on 4 vCPUs (AMD EPYC), summing to 31 s.", "Together these used 12 vCPU-minutes."]}}